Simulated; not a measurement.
{"material": "amorphous Si₂Ta₂O₉ on GaAs", "family": "amorphous insulators on silicon, germanium and other cubic channels", "design": {"channel": "GaAs", "host": "Si", "guest": "Ta", "share": 0.5, "nitrogen": 0}, "what": "one cell of amorphous Si₂Ta₂O₉", "formula": "Ta16O72Si16", "method": "Quenched from the melt with the learned potential PET-MAD, which also gave the vibrations, and relaxed with its cell in r²SCAN (our DFT code). The gap with vibrations is from one snapshot, so its difference from the gap at rest is noisy. A gap is at Γ. It passes over one filled level for every 20 anions, and up to as many empty ones that are spread over fewer than ten atoms. The optical permittivity is from r²SCAN in VASP.", "check_against_measurements": {"summary": "This method failed its check, against internal photoemission from one group on 12 channels and photoemission from seven groups on silicon. Between channels, a change in the insulator's conduction edge over the channel's valence edge was 0.68 eV off (root mean square), where 0.5 was allowed and predicting no change gives 0.70. A change of insulator was 0.69 eV off for electrons, against 0.64, and 0.87 for holes, against 0.92. Without silica, both were about twice as far off as predicting no change. Against internal photoemission, the conduction edges of insulators other than silica lay 0.5 eV too low on silicon, on average, and 0.5 eV too high on germanium. Barriers for holes were 0.7 eV too high on average, and Al₂O₃'s and HfO₂'s on silicon 0.9 to 2.3 eV too high. Nine of the alloy channels weren't compared, SiGe among them. The channel's gap, which the barrier for electrons subtracts, is unchecked, as are the density, the permittivity and the bonds.", "properties": {}}, "caveats": ["By our own rule, a cell is partly crystallised if its cations' strongest Bragg peak is over half a perfect crystal's. Glassy ones have 0.15 to 0.4 of it, and some lie between.", "The hybrid's gaps of these glasses can miss those of real films by about 2 eV either way. Silica's is 9.9 eV against a measured 8.9 (Afanas'ev and Stesmans, 2000)."], "quench_ps": 13.8, "partly_crystallised": false, "density_g_cm3": 4.215, "optical_permittivity_zz": 2.763, "gap_ev": {"r2scan": 4.291, "hse06": 5.408, "dielectric_dependent_pbe0": 7.269, "dielectric_dependent_pbe0_with_vibrations": 7.24}, "cations": {"Si": {"anions_around": 4.0, "median_bond_angstrom": 1.622}, "Ta": {"anions_around": 5.188, "median_bond_angstrom": 1.925}}, "largest_force_left_ev_angstrom": 0.05, "structure_from_learned_potential": {"lattice_angstrom": [[12.04, 0.0, 0.0], [0.0, 12.04, 0.0], [0.0, 0.0, 12.04]], "sites_fractional": [["Si", 0.3513, 0.0779, 0.3535], ["O", 0.907, 0.1221, 0.7153], ["O", 0.8243, 0.4119, 0.6436], ["Si", 0.8048, 0.291, 0.9966], ["O", 0.4008, 0.1969, 0.3182], ["O", 0.8734, 0.3687, 0.9029], ["O", 0.4007, 0.0508, 0.0519], ["O", 0.6473, 0.2662, 0.7525], ["O", 0.4851, 0.6591, 0.421], ["O", 0.0006, 0.7577, 0.9404], ["O", 0.2958, 0.022, 0.2429], ["O", 0.9716, 0.0743, 0.9242], ["O", 0.2371, 0.8039, 0.7664], ["O", 0.6045, 0.6834, 0.793], ["Ta", 0.8309, 0.0616, 0.8422], ["Si", 0.0188, 0.8477, 0.5025], ["O", 0.09, 0.2941, 0.9029], ["O", 0.1326, 0.8046, 0.5609], ["Si", 0.2972, 0.7649, 0.8791], ["Ta", 0.6226, 0.7068, 0.3556], ["O", 0.8666, 0.1958, 0.3147], ["Si", 0.5424, 0.8011, 0.1048], ["Ta", 0.1147, 0.127, 0.9531], ["O", 0.1055, 0.4651, 0.5001], ["O", 0.3507, 0.8758, 0.9409], ["O", 0.2104, 0.7076, 0.9654], ["O", 0.6438, 0.5517, 0.332], ["Ta", 0.1192, 0.725, 0.2729], ["O", 0.5201, 0.1145, 0.9016], ["O", 0.776, 0.7185, 0.3952], ["O", 0.0611, 0.5443, 0.9498], ["O", 0.601, 0.4131, 0.504], ["Ta", 0.2895, 0.9339, 0.1172], ["Si", 0.1532, 0.1764, 0.4406], ["O", 0.1834, 0.9999, 0.0176], ["O", 0.2681, 0.1994, 0.9541], ["O", 0.3955, 0.6786, 0.8526], ["O", 0.7435, 0.2372, 0.5187], ["Ta", 0.9942, 0.2406, 0.2227], ["Si", 0.814, 0.2742, 0.4091], ["O", 0.2639, 0.6521, 0.6146], ["Si", 0.6154, 0.9504, 0.7023], ["Ta", 0.6868, 0.3506, 0.6248], ["Ta", 0.4901, 0.9684, 0.9394], ["O", 0.4399, 0.2787, 0.1213], ["O", 0.2541, 0.0859, 0.4453], ["Si", 0.8295, 0.6869, 0.5131], ["O", 0.3984, 0.8262, 0.5281], ["O", 0.5349, 0.5188, 0.9185], ["Ta", 0.0151, 0.4169, 0.8679], ["Ta", 0.9474, 0.7939, 0.8003], ["Si", 0.7052, 0.7153, 0.7132], ["Ta", 0.9681, 0.4477, 0.5621], ["O", 0.3047, 0.3893, 0.2521], ["O", 0.5196, 0.3773, 0.2997], ["O", 0.4525, 0.3178, 0.8801], ["O", 0.0791, 0.1548, 0.3308], ["O", 0.5936, 0.8451, 0.4308], ["O", 0.9097, 0.5799, 0.5057], ["O", 0.2107, 0.2963, 0.4292], ["O", 0.3054, 0.5315, 0.4275], ["O", 0.1371, 0.0975, 0.7846], ["O", 0.2539, 0.7426, 0.3601], ["O", 0.6909, 0.8434, 0.6768], ["O", 0.8424, 0.9075, 0.8614], ["O", 0.6207, 0.4659, 0.7253], ["O", 0.6838, 0.3515, 0.9827], ["Ta", 0.0427, 0.0641, 0.6657], ["O", 0.7784, 0.1664, 0.9472], ["O", 0.6142, 0.7583, 0.2085], ["O", 0.42, 0.8384, 0.145], ["O", 0.8237, 0.6986, 0.7766], ["O", 0.5947, 0.9123, 0.0405], ["O", 0.5433, 0.7112, 0.007], ["O", 0.0254, 0.804, 0.372], ["O", 0.0278, 0.4355, 0.7161], ["O", 0.0174, 0.9154, 0.7321], ["O", 0.0147, 0.9781, 0.5254], ["O", 0.0586, 0.676, 0.1297], ["O", 0.8763, 0.29, 0.1081], ["O", 0.449, 0.0008, 0.3995], ["O", 0.0725, 0.1792, 0.0993], ["Si", 0.4142, 0.3127, 0.2515], ["Ta", 0.5923, 0.3832, 0.8555], ["O", 0.5465, 0.9852, 0.5933], ["O", 0.5248, 0.913, 0.7976], ["O", 0.9243, 0.3378, 0.462], ["O", 0.7249, 0.6547, 0.5939], ["Si", 0.494, 0.9131, 0.4906], ["O", 0.1232, 0.5763, 0.308], ["Si", 0.622, 0.4253, 0.3706], ["Si", 0.172, 0.7347, 0.6689], ["Ta", 0.3388, 0.6815, 0.4741], ["Si", 0.5205, 0.647, 0.8911], ["O", 0.908, 0.7882, 0.5577], ["O", 0.0929, 0.1729, 0.5619], ["O", 0.1907, 0.8322, 0.176], ["O", 0.7359, 0.3605, 0.3415], ["Si", 0.0848, 0.6699, 0.9997], ["O", 0.0576, 0.6927, 0.7293], ["O", 0.6957, 0.0421, 0.7569], ["Ta", 0.1957, 0.4383, 0.3614], ["Ta", 0.4128, 0.2075, 0.9866], ["O", 0.0652, 0.3682, 0.2623]]}, "structure_after_r2scan": {"lattice_angstrom": [[12.239, -0.117, -0.099], [-0.117, 12.291, -0.121], [-0.099, -0.121, 11.78]], "sites_fractional": [["Si", 0.3477, 0.0821, 0.3598], ["O", 0.9055, 0.1107, 0.7095], ["O", 0.8265, 0.4183, 0.6424], ["Si", 0.8115, 0.2948, 0.99], ["O", 0.3997, 0.198, 0.3254], ["O", 0.8816, 0.3662, 0.895], ["O", 0.3983, 0.0491, 0.054], ["O", 0.6508, 0.2707, 0.754], ["O", 0.4878, 0.6553, 0.4433], ["O", 0.01, 0.7576, 0.9367], ["O", 0.2927, 0.0241, 0.2461], ["O", 0.9751, 0.0792, 0.9233], ["O", 0.2366, 0.8033, 0.7666], ["O", 0.6073, 0.6803, 0.7963], ["Ta", 0.8352, 0.0596, 0.8427], ["Si", 0.0207, 0.8428, 0.4988], ["O", 0.0965, 0.2928, 0.9019], ["O", 0.1334, 0.8036, 0.5581], ["Si", 0.3008, 0.7628, 0.8775], ["Ta", 0.6173, 0.7051, 0.3672], ["O", 0.8634, 0.2016, 0.3081], ["Si", 0.5334, 0.7996, 0.1125], ["Ta", 0.1191, 0.1294, 0.9517], ["O", 0.0989, 0.4748, 0.4929], ["O", 0.3506, 0.8735, 0.9437], ["O", 0.2163, 0.7024, 0.9624], ["O", 0.6395, 0.5522, 0.3401], ["Ta", 0.1251, 0.7203, 0.2697], ["O", 0.5257, 0.1076, 0.9109], ["O", 0.7714, 0.7248, 0.3943], ["O", 0.0652, 0.5446, 0.9398], ["O", 0.6022, 0.4102, 0.5061], ["Ta", 0.2861, 0.9348, 0.1176], ["Si", 0.1513, 0.1839, 0.4438], ["O", 0.1832, 0.0035, 0.0177], ["O", 0.2741, 0.1922, 0.9442], ["O", 0.3973, 0.6802, 0.8454], ["O", 0.7461, 0.2431, 0.5143], ["Ta", 0.9947, 0.2442, 0.2209], ["Si", 0.81, 0.2808, 0.401], ["O", 0.2588, 0.6521, 0.6148], ["Si", 0.6141, 0.9457, 0.7092], ["Ta", 0.6916, 0.352, 0.6255], ["Ta", 0.4912, 0.9652, 0.9496], ["O", 0.4371, 0.273, 0.1238], ["O", 0.2507, 0.0972, 0.4495], ["Si", 0.8281, 0.6893, 0.5115], ["O", 0.392, 0.8277, 0.5302], ["O", 0.5305, 0.5195, 0.9172], ["Ta", 0.0229, 0.4118, 0.8634], ["Ta", 0.95, 0.7962, 0.7976], ["Si", 0.7044, 0.7167, 0.7153], ["Ta", 0.9651, 0.4555, 0.5575], ["O", 0.3012, 0.3804, 0.2543], ["O", 0.5139, 0.3794, 0.3011], ["O", 0.4621, 0.3108, 0.882], ["O", 0.0761, 0.1614, 0.3316], ["O", 0.5818, 0.8462, 0.4295], ["O", 0.9035, 0.5839, 0.5028], ["O", 0.2047, 0.3042, 0.4396], ["O", 0.3057, 0.5316, 0.4281], ["O", 0.1353, 0.0949, 0.7818], ["O", 0.2609, 0.7363, 0.3565], ["O", 0.6862, 0.841, 0.6801], ["O", 0.8504, 0.9087, 0.8626], ["O", 0.6271, 0.4661, 0.7279], ["O", 0.6945, 0.3577, 0.9815], ["Ta", 0.0408, 0.0597, 0.6603], ["O", 0.7842, 0.1711, 0.9426], ["O", 0.5986, 0.7483, 0.2168], ["O", 0.4149, 0.842, 0.15], ["O", 0.8237, 0.7041, 0.776], ["O", 0.5917, 0.9086, 0.0545], ["O", 0.5346, 0.7121, 0.0096], ["O", 0.0269, 0.7931, 0.3677], ["O", 0.0313, 0.4282, 0.7088], ["O", 0.0209, 0.913, 0.7281], ["O", 0.0187, 0.9721, 0.5161], ["O", 0.0644, 0.672, 0.1239], ["O", 0.8831, 0.2963, 0.1044], ["O", 0.4399, 0.0046, 0.4092], ["O", 0.0762, 0.1835, 0.0989], ["Si", 0.4103, 0.3096, 0.2552], ["Ta", 0.5953, 0.3867, 0.8587], ["O", 0.5435, 0.9805, 0.6002], ["O", 0.5275, 0.9081, 0.8062], ["O", 0.9189, 0.3492, 0.4522], ["O", 0.7225, 0.659, 0.5906], ["Si", 0.4866, 0.9133, 0.4934], ["O", 0.1334, 0.5734, 0.2985], ["Si", 0.6192, 0.4261, 0.3707], ["Si", 0.1691, 0.7344, 0.6674], ["Ta", 0.3399, 0.6801, 0.4783], ["Si", 0.5182, 0.6459, 0.8903], ["O", 0.9103, 0.7882, 0.5574], ["O", 0.0859, 0.1722, 0.5623], ["O", 0.19, 0.8324, 0.175], ["O", 0.7282, 0.3614, 0.3343], ["Si", 0.0907, 0.6677, 0.9916], ["O", 0.0553, 0.693, 0.7237], ["O", 0.6965, 0.0373, 0.7623], ["Ta", 0.1953, 0.4395, 0.3613], ["Ta", 0.4161, 0.2017, 0.9846], ["O", 0.0662, 0.3698, 0.2618]]}, "run_times": ["r²SCAN and HSE06 on the channel's crystal in our DFT code (8 atoms): 46 s on 16 vCPUs (Intel Xeon).", "melt, quench and vibrations of the glass with PET-MAD, 6 runs (104 atoms): 1,718 to 2,191 s each on 4 vCPUs (AMD EPYC).", "r²SCAN relaxation of the glass in our DFT code, 6 runs (104 atoms): 182 to 539 s each on 16 vCPUs (AMD EPYC, Intel Xeon).", "levels of the glass in our DFT code, once with HSE06 and twice with dielectric-dependent PBE0, 6 runs (104 atoms): 229 to 577 s each on 16 vCPUs (AMD EPYC, Intel Xeon).", "melt and quench of the insulator on the channel with PET-MAD, 10 runs (230 atoms): 850 to 1,255 s each on 16 vCPUs (AMD EPYC, Intel Xeon).", "r²SCAN relaxation of the stack in our DFT code, 10 runs (230 atoms): 237 to 478 s each on 16 vCPUs (AMD EPYC, Intel Xeon)."]}